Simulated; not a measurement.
{"formula": "Bi3GaS6", "space_group": "Cmc2_1", "property": "point defect", "of": {"defect": "S vacancy", "site": ["S", "8b", 0.1608, 0.028, 0.2877]}, "method": {"name": "DD-RSH-CAM supercell at one k-point, with the atoms held where r²SCAN+rVV10 left them after a search in PBEsol, and corrected for its size", "program": "VASP 6.6.1, with our DFT code for the band gap and the permittivities, and pydefect 0.10.1 for the correction", "known_error": "Seven anion vacancies' levels were 0.2 eV from measured ones on average."}, "notes": ["The remaining notes are on the crystal's structure and ground state.", "Without spin–orbit coupling, the gap in r²SCAN+rVV10 of a compound of Pb, Bi or Po can be far wider than the real one, as it is in PbTe and Bi₂Te₃.", "With spin–orbit coupling a gap in r²SCAN+rVV10 is usually too narrow, so it needn't be nearer the real one than the gap without."], "caution": "Some of these results are doubtful; see the notes after them.", "structure": {"cell": {"a": 10.984, "b": 13.597, "c": 6.538}, "sites": [["Bi", "4a", 0, 0.1019, 0], ["Bi", "8b", 0.1861, 0.3959, 0.0706], ["Ga", "4a", 0, 0.3022, 0.6146], ["S", "4a", 0, 0.2798, 0.2744], ["S", "4a", 0, 0.4553, 0.7572], ["S", "8b", 0.1608, 0.028, 0.2877], ["S", "8b", 0.1639, 0.2353, 0.7826]], "relaxed_in": "r²SCAN+rVV10", "starting_structure": "a calculated one from the Alexandria database"}, "values": {"host_band_gap_eV": 2.12, "stable_charges": [2, 0], "further_charges_may_be_stable": true, "transition_levels": [{"charges": "+2/0", "above_valence_band_eV": 1.61, "below_conduction_band_eV": 0.51}]}, "ground_state": {"method": "r²SCAN+rVV10", "program": "our DFT code", "energy_above_hull_meV_per_atom": 34, "magnetic_order": "none"}, "notes_on_the_results": {"notes": ["Charges from +2 to 0 were calculated, in a supercell of 60 atoms whose images lie 10.9 Å apart. There, at one mean-value k-point, away from Γ, VASP relaxed nine defect structures with PBEsol, and then, with r²SCAN+rVV10, the best at each charge that the defect held. A relaxation stops, often at its first step in the second functional, once it is predicted to gain under 4 meV more in the first or 8 meV in the second, and that gain is counted. One that runs out of steps may have up to 50 meV left. The size correction (after Kumagai and Oba) uses a static permittivity of 40 to 90 by axis. Of three sites it is on the one that is lowest at a charge of +2, by 0.81 and 0.84 eV in PBEsol. Its other charges were started only there, and on another site its levels may differ. Of the four sites that S has, only three were calculated.", "VASP then ran DD-RSH-CAM on two of the defect's structures and on the perfect cell, with the atoms held. Those are the states that were stable in r²SCAN or might become so, and the hybrid hasn't tested any other charge. The valence-band top is the perfect cell's highest level, moved by r²SCAN's step from its k-point to the true top, and the gap of 2.1 eV is DD-RSH-CAM's by our DFT code. These values leave out spin–orbit coupling, which narrows the ground state's gap by 0.51 eV. DD-RSH-CAM's share of exact exchange falls from 100% at short range to 9% at long range, which is the inverse of the crystal's electronic permittivity, and is half way between at 0.4 Å.", "As the Fermi level rises through the gap, the defect's charge seems to go from +2 to 0. (+2/0) lies 1.61 eV above the valence-band top and 0.51 eV below the conduction-band bottom. It takes more than one electron at once (negative U), and there the charge +1 lies 0.51 eV higher by a hydrogen-like estimate. No negative state was found to be stable in the gap.", "Counting from the valence-band top, the study from r²SCAN+rVV10's energies, in HSE06's gap of 2.1 eV, has (+2/0) at 1.59 eV. That puts (+2/0) 0.56 eV below HSE06's conduction-band bottom.", "At a charge of +2, its 4 nearest Bi (at first 2.71 to 2.86 Å away) move about 0.3 Å outwards. At a charge of 0, its 4 nearest Bi (at first 2.71 to 2.86 Å away) move by up to 0.4 Å outwards and 0.3 Å inwards.", "No run was made at a negative charge, since the search stops where PBEsol shows no level of the defect's own for more electrons, so such a state isn't ruled out.", "The study in r²SCAN has these doubts, which the hybrid hasn't tested. A separate search, for the crystal's doping limits, found this defect lower, with a formation energy at the valence-band top of 3.16 eV at a charge of −1 and 4.61 eV at −2, though perhaps on another site. So a stable charge or a level may be missing or wrong here."]}, "run_times": {"this_property": ["Our DFT code, r²SCAN DFPT permittivity and Born charges with their ground state (20 atoms, 36 k-points, further k-points of its own for the field's response): 52 s on 16 vCPUs (AMD EPYC).", "Our DFT code, RPA@r²SCAN dielectric matrix at one q-point with its ground state (20 atoms, 2 k-points, 2,037 empty bands, 150 eV screening cutoff): 2.1 min on 16 vCPUs (Intel Xeon).", "Our DFT code, DD-RSH-CAM single point (20 atoms, 36 k-points): 2.8 min on 32 vCPUs (Intel Xeon).", "Our DFT code, DD-RSH-CAM's screened stand-in single point with band energies (20 atoms, 36 k-points, bands at 6 k-points): 3.1 min on 32 vCPUs (Intel Xeon).", "Our DFT code, r²SCAN single point, 2 runs (20 atoms): 16 s (24 k-points) and 53 s (90 k-points) on 4 vCPUs (AMD EPYC).", "Our DFT code, r²SCAN single point with band energies, 2 runs (20 atoms, 24 k-points): 20 s (bands at 36 k-points) and 21 s (bands at 50 k-points) on 16 vCPUs (AMD EPYC).", "Our DFT code, r²SCAN single point with band energies (20 atoms, 24 k-points, bands at 7 k-points): 23 s on 4 vCPUs (AMD EPYC).", "Our DFT code, HSE06 single point with band energies (20 atoms, 36 k-points, bands at 6 k-points): 2.6 min on 32 vCPUs (Intel Xeon).", "Our DFT code, r²SCAN single point with band energies (20 atoms, 54 k-points, bands at 4 k-points): 37 s on 4 vCPUs (Intel Xeon).", "Our DFT code, r²SCAN DFPT Γ-point phonons, permittivity and Born charges with their ground state (20 atoms, 36 k-points, further k-points of its own for the field's response): 2.5 min on 16 vCPUs (Intel Xeon).", "Our DFT code, r²SCAN DFPT Γ-point phonons with their ground state (20 atoms, 120 k-points): 8.0 min on 16 vCPUs (Intel Xeon).", "pydefect, finite-size charge corrections, 9 runs: 3 to 5 s each on 4 vCPUs, summing to 29 s.", "Its runs, timed or not, include those on the perfect crystal, and the semilocal search for the defect's structures."]}}